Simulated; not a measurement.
{"formula": "ScHfPt4Ge2", "space_group": "Amm2", "property": "optical response and colour of a metal", "method": {"name": "r²SCAN", "program": "dft", "known_error": "In our tests on 21 metals, its reflectance near 633 nm missed the measured one by 4 percentage points in the median, but by 19 to 28 in copper, TiN and AuAl₂, and in an earlier test by 38 in VN."}, "notes": ["The spectrum is that of independent particles, without local fields or spin–orbit coupling. The free electrons' damping isn't calculated, but taken as 0.1 eV. The transitions between bands are smeared by 0.1 eV, and their lifetimes, which would smooth peaks and dips, are left out.", "A reflectance is a flat surface's at normal incidence, and the colour is that of its mirror reflection in daylight. They and ε are means over polarisations. The film is free-standing and has that mean ε, and the sunlight is AM1.5G. The sphere is far smaller than the wavelength, and a value for a range is a mean over photon energy.", "The lowest plasmon is taken as the first energy at which ε₁ rises through zero with an ε₂ under 2, or under 5 if that zero is sharp. The strongest peak of energy loss can lie far higher. Over 8 eV ε₁ often grazes zero, so the plasmon can be many eV wide, and another zero could have counted. Its energy hasn't been tested against measurement."], "structure": {"cell": {"a": 7.029, "b": 3.756, "c": 10.093}, "sites": [["Sc", "2a", 0, 0, 0], ["Hf", "2b", 0.5, 0, 0.0887], ["Pt", "4c", 0.202, 0, 0.676], ["Pt", "4c", 0.3007, 0, 0.4135], ["Ge", "2a", 0, 0, 0.2822], ["Ge", "2b", 0.5, 0, 0.8077]], "relaxed_in": "r²SCAN", "starting_structure": "a calculated one from the Open Quantum Materials Database"}, "values": {"unscreened_plasma_energy_of_free_electrons_eV": 3.61, "least_unscreened_plasma_energy_over_polarisations_eV": 1.77, "polarisation_of_plasmon_and_onset": "along b", "lowest_plasmon_eV": 17.15, "interband_onset_eV": null, "reflectance_percent": {"450 nm": 50, "550 nm": 50, "633 nm": 48, "650 nm": 48}, "permittivity_at_633_nm": {"ε1": 14, "ε2": 20}, "interband_ε2": {"0.5 eV": 26, "0.75 eV": 16, "1 eV": 16, "1.25 eV": 14, "1.5 eV": 15, "2 eV": 20, "3 eV": 16, "5 eV": 9.9}, "colour_CIELAB": {"L*": 76, "a*": -2, "b*": 0, "C*": 2}, "sunlight_absorbed_by_an_opaque_piece_percent": 50, "daylight_through_a_10_nm_film_percent": 19, "width_of_hyperbolic_range_eV": 0.0, "absorption_of_a_small_sphere_in_water_um2_per_um3": {"400 to 700 nm": 10, "700 to 1350 nm": 5.1}, "mean_interband_ε2_from_800_to_2500_nm": 17}, "ground_state": {"method": "r²SCAN", "program": "dft", "energy_above_hull_meV_per_atom": 49, "magnetic_order": "none"}, "notes_on_the_results": {"notes": ["The free electrons' plasma energy is 3.61 eV (3.7 along a, 4.7 along b and 1.8 along c). The plasmon is given for light polarised along b, where the crystal conducts best. That polarisation's ε₁ first rises through zero at 1.12 eV, but with an ε₂ of 11 that is too damped to count as a plasmon. The lowest zero that is sharp, or has little loss, is the plasmon at 17.15 eV.", "Up to 8 eV, the mean ε₂ of the transitions between bands has a local peak of 23 at 2.4 eV. For light polarised along b, the ε₂ of the transitions between bands is already over 1 at 0.3 eV, the lowest energy that is looked at, so no onset is given. A clear window, in which it stays under 1 just above the plasmon, is looked for only where the plasmon lies under 5 eV.", "At 633 nm, depending on the polarisation, it reflects 47% along a, 44% along b and 54% along c, a contrast of 10 points.", "Between 0.5 and 5 eV, a small sphere of it in water absorbs with its most prominent peak at 1.16 eV, where its cross-section for each volume is 5.8 μm² per μm³ and ε is 1.3 + 11i for the polarisation that absorbs most. By 5 eV that cross-section has risen further, to 47. The sphere's plasmon needs ε₁ near −3.5 and a small ε₂.", "From 2.52 eV to 3.86 eV, ε₁ is negative for one polarisation and positive for another, and that is the widest of several such stretches. But to count as hyperbolic it has to be larger in size than ε₂ in both, and no such range is 0.05 eV wide. Within that stretch it comes nearest at 3.08 eV, where ε is 6.2 + 14i along a, 7.6 + 16i along b and −4.6 + 15i along c."]}, "run_times": {"this_property": ["r²SCAN single point with independent-particle optics (8 atoms, 432 k-points, 216-point k-mesh for the optics, 141 bands, k·p interpolation between the k-points): 2.5 min on 4 vCPUs (AMD EPYC)."]}}